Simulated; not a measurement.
{"formula": "TaMoTe4", "space_group": "Pmn2_1", "property": "optical response and colour of a metal", "method": {"name": "r²SCAN+rVV10", "program": "dft", "known_error": "In our tests on 21 metals, its reflectance near 633 nm missed the measured one by 4 percentage points in the median, but by 19 to 28 in copper, TiN and AuAl₂, and in an earlier test by 38 in VN."}, "notes": ["The spectrum is that of independent particles, without local fields or spin–orbit coupling. The free electrons' damping isn't calculated, but taken as 0.1 eV. The transitions between bands are smeared by 0.1 eV, and their lifetimes, which would smooth peaks and dips, are left out.", "A reflectance is a flat surface's at normal incidence, and the colour is that of its mirror reflection in daylight. They and ε are means over polarisations. The film is free-standing and has that mean ε, and the sunlight is AM1.5G. The sphere is far smaller than the wavelength, and a value for a range is a mean over photon energy. The dip is the lowest clear local minimum from 390 to 750 nm, and its place is only rough.", "Local fields would change ε most for light polarised perpendicular to its layers.", "The lowest plasmon is taken as the first energy at which ε₁ rises through zero with an ε₂ under 2, or under 5 if that zero is sharp. The strongest peak of energy loss can lie far higher. Over 8 eV ε₁ often grazes zero, so the plasmon can be many eV wide, and another zero could have counted. Its energy hasn't been tested against measurement."], "structure": {"cell": {"a": 3.545, "b": 6.506, "c": 13.557}, "sites": [["Ta", "2a", 0, 0.0644, 0], ["Mo", "2a", 0, 0.5756, 0.4866], ["Te", "2a", 0, 0.1884, 0.3906], ["Te", "2a", 0, 0.3279, 0.8417], ["Te", "2a", 0, 0.6673, 0.0964], ["Te", "2a", 0, 0.8332, 0.6469]], "relaxed_in": "r²SCAN+rVV10", "starting_structure": "a calculated one, made by putting other elements into a structure from the Materials Project or the Crystallography Open Database and relaxing it with the learned potential PET-OMat"}, "values": {"unscreened_plasma_energy_of_free_electrons_eV": 2.27, "least_unscreened_plasma_energy_over_polarisations_eV": 1.29, "polarisation_of_plasmon_and_onset": "along a", "lowest_plasmon_eV": 18.92, "interband_onset_eV": null, "reflectance_percent": {"450 nm": 39, "550 nm": 37, "633 nm": 39, "650 nm": 39}, "permittivity_at_633_nm": {"ε1": 7.6, "ε2": 11}, "dip_in_reflectance": {"wavelength_nm": 570, "reflectance_percent": 36}, "interband_ε2": {"0.5 eV": 19, "0.75 eV": 19, "1 eV": 20, "1.25 eV": 14, "1.5 eV": 11, "2 eV": 11, "3 eV": 13, "5 eV": 12}, "colour_CIELAB": {"L*": 68, "a*": 1, "b*": -2, "C*": 2}, "sunlight_absorbed_by_an_opaque_piece_percent": 58, "daylight_through_a_10_nm_film_percent": 39, "width_of_hyperbolic_range_eV": 0.0, "absorption_of_a_small_sphere_in_water_um2_per_um3": {"400 to 700 nm": 10, "700 to 1350 nm": 5.7}, "mean_interband_ε2_from_800_to_2500_nm": 17}, "ground_state": {"method": "r²SCAN+rVV10", "program": "dft", "energy_above_hull_meV_per_atom": 6, "magnetic_order": "none"}, "notes_on_the_results": {"notes": ["The free electrons' plasma energy is 2.27 eV (3.2 along a, 1.9 along b and 1.3 along c). The plasmon is given for light polarised along a, where the crystal conducts best. That polarisation's ε₁ first rises through zero at 0.60 eV, but with an ε₂ of 21 that is too damped to count as a plasmon. The lowest zero that is sharp, or has little loss, is the plasmon at 18.92 eV.", "Up to 8 eV, the mean ε₂ of the transitions between bands has local peaks of 25 at 0.9 eV and 14 at 3.2 eV. For light polarised along a, the ε₂ of the transitions between bands is already over 1 at 0.3 eV, the lowest energy that is looked at, so no onset is given. A clear window, in which it stays under 1 just above the plasmon, is looked for only where the plasmon lies under 5 eV.", "At 633 nm, depending on the polarisation, it reflects 44% along a, 37% along b and 35% along c, a contrast of 9 points.", "The absorption of a small sphere of it in water has no strong, clear peak between 0.5 and 5 eV, but rises to 43 μm² per μm³ by 5 eV. The sphere's plasmon needs ε₁ near −3.5 and a small ε₂.", "From 4.31 eV to 5.20 eV, ε₁ is negative for one polarisation and positive for another, and that is the widest of several such stretches. But to count as hyperbolic it has to be larger in size than ε₂ in both, and no such range is 0.05 eV wide. Within that stretch it comes nearest at 4.90 eV, where ε is −2.0 + 12i along a, −0.86 + 12i along b and 2.2 + 14i along c."]}, "run_times": {"this_property": ["r²SCAN+rVV10 single point with independent-particle optics (12 atoms, 216 k-points, 198 bands, k·p interpolation between the k-points): 71 s on 16 vCPUs (AMD EPYC)."]}}